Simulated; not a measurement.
{"formula": "Pd6Ag5Al", "space_group": "Cmmm", "property": "optical response and colour of a metal", "method": {"name": "r²SCAN", "program": "dft", "known_error": "In our tests on 21 metals, its reflectance near 633 nm missed the measured one by 4 percentage points in the median, but by 19 to 28 in copper, TiN and AuAl₂, and in an earlier test by 38 in VN."}, "notes": ["The spectrum is that of independent particles, without local fields or spin–orbit coupling. The free electrons' damping isn't calculated, but taken as 0.1 eV. The transitions between bands are smeared by 0.1 eV, and their lifetimes, which would smooth peaks and dips, are left out.", "A reflectance is a flat surface's at normal incidence, and the colour is that of its mirror reflection in daylight. They and ε are means over polarisations. The film is free-standing and has that mean ε, and the sunlight is AM1.5G. The sphere is far smaller than the wavelength, and a value for a range is a mean over photon energy.", "r²SCAN puts the filled d bands of Ag too high, so any transitions from them begin too low, in a true metal by some tenths of an eV.", "The lowest plasmon is taken as the first energy at which ε₁ rises through zero with an ε₂ under 2, or under 5 if that zero is sharp."], "structure": {"cell": {"a": 4.44, "b": 13.343, "c": 6.389}, "sites": [["Pd", "4k", 0, 0, 0.2715], ["Pd", "8n", 0, 0.3445, 0.261], ["Ag", "2b", 0.5, 0, 0], ["Ag", "4i", 0, 0.1699, 0], ["Ag", "4j", 0, 0.1744, 0.5], ["Al", "2c", 0.5, 0, 0.5]], "relaxed_in": "r²SCAN", "starting_structure": "a calculated one from the Alexandria database"}, "values": {"unscreened_plasma_energy_of_free_electrons_eV": 5.45, "least_unscreened_plasma_energy_over_polarisations_eV": 5.36, "polarisation_of_plasmon_and_onset": "none, as they are those of the mean ε", "lowest_plasmon_eV": null, "interband_onset_eV": null, "reflectance_percent": {"450 nm": 54, "550 nm": 61, "633 nm": 63, "650 nm": 64}, "permittivity_at_633_nm": {"ε1": -9.0, "ε2": 17}, "interband_ε2": {"0.5 eV": 32, "0.75 eV": 30, "1 eV": 30, "1.25 eV": 28, "1.5 eV": 24, "2 eV": 16, "3 eV": 8.7, "5 eV": 4.5}, "plasmonic_quality_−ε1/ε2_at_633_nm": 0.52, "colour_CIELAB": {"L*": 82, "a*": 0, "b*": 6, "C*": 6}, "sunlight_absorbed_by_an_opaque_piece_percent": 36, "daylight_through_a_10_nm_film_percent": 29, "width_of_hyperbolic_range_eV": 0.0, "absorption_of_a_small_sphere_in_water_um2_per_um3": {"400 to 700 nm": 22, "700 to 1350 nm": 5.1}, "mean_interband_ε2_from_800_to_2500_nm": 28}, "ground_state": {"method": "r²SCAN", "program": "dft", "energy_above_hull_meV_per_atom": 22, "magnetic_order": "none"}, "notes_on_the_results": {"notes": ["The free electrons' plasma energy is 5.45 eV (5.4 along a, 5.5 along b and 5.5 along c). The mean ε₁ first rises through zero at 6.41 eV, but with an ε₂ of 2.7 that is too damped to count as a plasmon. With such a loss a zero counts only if its width is under a fifth of its energy, and this one's width is 4.13 eV. The mean ε has no plasmon up to 24 eV.", "The mean ε₂ of the transitions between bands is already over 1 at 0.3 eV, the lowest energy that is looked at, so no onset is given.", "The absorption of a small sphere of it in water has no strong, clear peak between 0.5 and 5 eV, but rises to 95 μm² per μm³ by 5 eV. The sphere's plasmon needs ε₁ near −3.5 and a small ε₂.", "From 6.36 eV to 6.50 eV, ε₁ is negative for one polarisation and positive for another. But to count as hyperbolic it has to be larger in size than ε₂ in both, and no such range is 0.05 eV wide. Within that stretch it comes nearest at 6.42 eV, where ε is 0.05 + 2.6i along a, 0.10 + 2.7i along b and −0.11 + 2.7i along c."]}, "run_times": {"this_property": ["r²SCAN single point with independent-particle optics (12 atoms, 320 k-points, 80-point k-mesh for the optics, 193 bands, k·p interpolation between the k-points): 2.7 min on 4 vCPUs (Intel Xeon)."]}}